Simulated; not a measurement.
{"material": "Bi on ZnO(10-10)", "family": "contacts to zinc oxide and gallium oxide", "design": {"semiconductor": "ZnO", "face": "(10-10)", "contact": "Bi"}, "name": "Bi on ZnO(10-10)", "semiconductor": "ZnO", "semiconductor_face": "(10-10)", "contact": "Bi", "contact_structure": "arsenic type", "contact_space_group": "R-3m", "spin": "none, so any magnetic order is left out", "terminating_element": null, "segregated_element": null, "method": "Periodic cells of alternating semiconductor and contact, each with two interfaces and its own orientation of the contact, which takes the strain. The learned potential PET-MAD chose each cell's endings and arrangement. Our DFT code then relaxed all but the semiconductor's middle in r²SCAN (PAW, 480 eV). A barrier joins r²SCAN's Fermi level to the bulk's HSE06 band edges through the electrostatic potential in that middle, with spin–orbit coupling in the valence edge. It and the interface energy are means of the cell's two interfaces. The interface energy is against the bulk semiconductor and the strained contact, whose strain energy is the learned potential's, at the chemical potentials given, which are in the middle of any range that is left free, and against the pure element for any added atoms. That with no reservoir has each cell at the potentials that favour it least, of those that the two crystals allow. A relaxation has settled once its forces are under 0.12 eV/Å and the next step promises under 0.03 eV, or once they are under 0.35 eV/Å and two steps have gained under 0.03 eV.", "check_against_measurements": {"summary": "This method failed its comparison with measurements on such contacts. Against published electron barriers of 28 contacts on ZnO and β-Ga₂O₃, it was 0.57 eV off (root mean square), and 0.28 eV too low on average. The difference between two contacts was 0.75 eV off, which is worse than the 0.25 eV of predicting none, as it makes barriers vary with the metal far more than measured ones do. Compounds and interface energies are unchecked. That comparison came before the search was made to favour stoichiometric faces, and a rerun of most of its cases was still worse than predicting none. The calculated gaps of ZnO and β-Ga₂O₃ are only 2.50 and 4.19 eV, against a measured 3.35 (as quoted in Allen's thesis, University of Canterbury, 2008) and 4.88 (as quoted by Mock et al., Physical Review B 96, 245205, 2017), so hole barriers are probably too low. So these values are this method's, and aren't known to be a real contact's.", "properties": {}}, "notes": ["every interface is clean and at 0 K; the search lets the outer 3 to 4 Å of each crystal mix, which for a reactive metal can take up most or all of the contact, as that may be only 11 Å thick", "the search is short and can miss the lowest arrangement, and the barriers have no image lowering or band bending", "the k-mesh is shifted to leave out the zone's centre, so states at a band's very edge aren't sampled; a negative barrier means that the Fermi level lies in the band, and its size is rough", "VASP supplied the band edges' small steps from the k-mesh to the true extrema, and the spin–orbit shift", "in choosing the cells, any more or less O than a stoichiometric face has was priced at whichever end of the semiconductor's range of chemical potentials favours it least"], "caution": "Some of these results are doubtful; see the notes after them.", "electron_barrier_eV": 0.25, "hole_barrier_eV": 2.25, "hse06_band_gap_eV": 2.5, "interface_energy_J_per_m2": 0.96, "interface_energy_with_no_reservoir_J_per_m2": 0.96, "values_are": "means over the cells", "cells_without_a_result": 0, "barrier_standard_error_eV": 0.19, "barrier_standard_error_is": "from the 0.27 eV by which such a contact's cells usually scatter", "chemical_potentials_against_the_elements_eV": {"Zn": -1.64, "O": -1.64, "Bi": 0.0}, "cells": [{"contact_face": "(01-12)", "contact_strains_percent": [6.7, -4.7], "area_angstrom2": 67.7, "formula": "Bi30O64Zn64", "electron_barrier_eV": 0.29, "hole_barrier_eV": 2.21, "interface_energy_J_per_m2": 0.97, "rough_electron_barriers_at_the_semiconductors_upper_and_lower_faces_from_the_field_in_its_middle_eV": [0.22, 0.35], "k_mesh": [6, 2, 1], "largest_force_eV_per_angstrom": 0.097, "relaxation_settled": true, "thickest_mixed_layer_angstrom": 0.0, "contact_atoms": 30, "contact_atoms_over_3.6_angstrom_from_the_semiconductors": 18, "structure_from_the_learned_potential": {"lattice_angstrom": [[0.0, 5.226, 0.0], [-12.955, 0.0, 0.0], [4.892, -0.07, 38.475]], "species": ["Bi", "Bi", "Bi", "Bi", "Bi", "Bi", "O", "O", "O", "O", "Zn", "Zn", "Zn", "Zn", "O", "Zn", "O", "Zn", "Zn", "Zn", "O", "O", "Zn", "O", "O", "Zn", "O", "O", "Zn", "Zn", "O", "O", "O", "O", "Zn", "Zn", "Zn", "Zn", "Zn", "O", "Zn", "O", "Zn", "O", "Zn", "O", "Zn", "O", "Zn", "O", "Zn", "O", "Zn", "O", "Zn", "O", "Zn", "O", "Zn", "O", "Zn", "O", "Zn", "O", "Zn", "O", "Zn", "O", "Zn", "O", "Zn", "O", "Zn", "O", "Zn", "O", "Zn", "O", "Zn", "O", "Zn", "O", "Zn", "O", "Zn", "O", "Zn", "O", "Zn", "O", "Zn", "O", "Zn", "O", "Zn", "O", "Zn", "O", "Zn", "O", "Zn", "O", "Zn", "Zn", "Zn", "Zn", "O", "O", "O", "O", "Zn", "Zn", "Zn", "Zn", "O", "O", "O", "O", "O", "O", "Zn", "O", "O", "Zn", "Zn", "Zn", "Zn", "Zn", "Zn", "Zn", "O", "O", "O", "O", "Bi", "Bi", "Bi", "Bi", "Bi", "Bi", "Bi", "Bi", "Bi", "Bi", "Bi", "Bi", "Bi", "Bi", "Bi", "Bi", "Bi", "Bi", "Bi", "Bi", "Bi", "Bi", "Bi", "Bi"], "cartesian_positions_angstrom": [[-9.216, 2.88, -12.732], [-0.715, 2.857, -12.701], [-4.946, 2.765, -12.639], [-2.768, 0.646, -12.834], [-7.16, 0.686, -12.839], [-11.429, 0.847, -12.821], [-11.336, 3.218, -10.212], [-8.127, 3.214, -10.274], [-1.588, 3.218, -10.289], [-4.863, 3.212, -10.285], [-11.341, 5.114, -10.178], [-8.104, 5.127, -10.166], [-1.624, 5.136, -10.16], [-4.862, 5.111, -10.002], [-9.709, 0.608, -9.347], [-9.742, 2.593, -9.338], [-12.977, 0.609, -9.343], [-12.922, 2.592, -9.337], [-6.534, 2.591, -9.368], [-3.194, 2.594, -9.377], [-6.483, 0.614, -9.308], [-3.239, 0.617, -9.305], [-9.722, 5.202, -7.444], [-9.709, 3.229, -7.456], [-12.965, 3.229, -7.459], [-12.953, 5.202, -7.438], [-6.471, 3.224, -7.496], [-3.243, 3.224, -7.505], [-6.493, 5.196, -7.395], [-3.228, 5.196, -7.391], [-11.337, 0.626, -6.543], [-8.106, 0.625, -6.53], [-1.615, 0.624, -6.528], [-4.86, 0.617, -6.534], [-11.336, 2.61, -6.532], [-8.094, 2.607, -6.532], [-1.623, 2.606, -6.532], [-4.857, 2.601, -6.544], [-4.859, -0.002, -4.643], [-4.857, 3.244, -4.689], [-1.616, 0.0, -4.645], [-1.624, 3.248, -4.678], [-11.336, 0.004, -4.659], [-11.336, 3.25, -4.672], [-8.101, 0.0, -4.648], [-8.092, 3.248, -4.676], [-6.478, 2.62, -3.74], [-6.478, 0.64, -3.74], [-3.239, 2.62, -3.74], [-3.239, 0.64, -3.74], [0.0, 2.62, -3.74], [0.0, 0.64, -3.74], [-9.716, 2.62, -3.74], [-9.716, 0.64, -3.74], [-3.239, 0.008, -1.87], [-3.239, 3.253, -1.87], [0.0, 0.008, -1.87], [0.0, 3.253, -1.87], [-9.716, 0.008, -1.87], [-9.716, 3.253, -1.87], [-6.478, 0.008, -1.87], [-6.478, 3.253, -1.87], [-4.858, 2.62, -0.935], [-4.858, 0.64, -0.935], [-1.619, 2.62, -0.935], [-1.619, 0.64, -0.935], [-11.336, 2.62, -0.935], [-11.336, 0.64, -0.935], [-8.097, 2.62, -0.935], [-8.097, 0.64, -0.935], [-1.619, 0.008, 0.935], [-1.619, 3.253, 0.935], [-11.336, 0.008, 0.935], [-11.336, 3.253, 0.935], [-8.097, 0.008, 0.935], [-8.097, 3.253, 0.935], [-4.858, 0.008, 0.935], [-4.858, 3.253, 0.935], [-3.239, 2.62, 1.87], [-3.239, 0.64, 1.87], [0.0, 2.62, 1.87], [0.0, 0.64, 1.87], [-9.716, 2.62, 1.87], [-9.716, 0.64, 1.87], [-6.478, 2.62, 1.87], [-6.478, 0.64, 1.87], [0.0, 0.008, 3.74], [0.0, 3.253, 3.74], [-9.716, 0.008, 3.74], [-9.716, 3.253, 3.74], [-6.478, 0.008, 3.74], [-6.478, 3.253, 3.74], [-3.239, 0.008, 3.74], [-3.239, 3.253, 3.74], [-1.622, 2.613, 4.644], [-1.615, 0.634, 4.683], [-11.334, 2.612, 4.645], [-11.34, 0.633, 4.686], [-8.094, 2.615, 4.651], [-8.1, 0.637, 4.674], [-4.86, 2.616, 4.654], [-4.856, 0.637, 4.673], [-8.099, 5.227, 6.536], [-4.857, 5.228, 6.536], [-1.61, 5.221, 6.541], [-11.344, 5.22, 6.544], [-11.336, 3.236, 6.532], [-1.617, 3.238, 6.53], [-4.857, 3.243, 6.537], [-8.092, 3.243, 6.533], [-12.956, 2.585, 7.394], [-9.706, 2.589, 7.405], [-3.242, 2.59, 7.412], [-6.475, 2.591, 7.433], [-6.479, 0.621, 7.454], [-3.225, 0.619, 7.47], [-9.729, 0.618, 7.479], [0.0, 0.614, 7.525], [-12.956, 3.24, 9.315], [-9.721, 3.231, 9.318], [-6.477, 5.21, 9.354], [-3.222, 3.23, 9.324], [-6.478, 3.227, 9.341], [-3.274, 5.207, 9.349], [-9.677, 5.208, 9.358], [-0.008, 5.217, 9.409], [-11.333, 2.497, 10.022], [-1.617, 2.503, 10.063], [-8.091, 2.502, 10.119], [-4.857, 2.503, 10.114], [-4.864, 0.603, 10.21], [-8.088, 0.603, 10.23], [-1.647, 0.604, 10.296], [-11.315, 0.606, 10.294], [-4.416, 2.558, 12.944], [-8.698, 2.579, 12.948], [-0.085, 2.657, 12.932], [-10.908, 5.726, 12.756], [-2.206, 5.713, 12.767], [-6.569, 5.678, 12.892], [-4.397, 3.125, 16.059], [-8.726, 3.128, 16.056], [-0.084, 3.123, 16.026], [-2.242, 5.242, 16.0], [-6.559, 5.247, 16.006], [-10.88, 5.243, 16.002], [-6.55, 5.784, 19.292], [-10.873, 5.782, 19.225], [-2.237, 5.782, 19.228], [-4.396, 2.643, 19.322], [-8.705, 2.643, 19.343], [-0.076, 2.653, 19.363], [-8.708, 3.168, 22.564], [-0.072, 3.174, 22.537], [-4.387, 3.17, 22.569], [-6.551, 5.289, 22.532], [-10.865, 5.287, 22.512], [-2.232, 5.292, 22.511]]}, "structure_relaxed_in_r2scan": {"lattice_angstrom": [[0.0, 5.226, 0.0], [-12.955, 0.0, 0.0], [4.873, 0.208, 38.59]], "species": ["Bi", "Bi", "Bi", "Bi", "Bi", "Bi", "O", "O", "O", "O", "Zn", "Zn", "Zn", "Zn", "O", "Zn", "O", "Zn", "Zn", "Zn", "O", "O", "Zn", "O", "O", "Zn", "O", "O", "Zn", "Zn", "O", "O", "O", "O", "Zn", "Zn", "Zn", "Zn", "Zn", "O", "Zn", "O", "Zn", "O", "Zn", "O", "Zn", "O", "Zn", "O", "Zn", "O", "Zn", "O", "Zn", "O", "Zn", "O", "Zn", "O", "Zn", "O", "Zn", "O", "Zn", "O", "Zn", "O", "Zn", "O", "Zn", "O", "Zn", "O", "Zn", "O", "Zn", "O", "Zn", "O", "Zn", "O", "Zn", "O", "Zn", "O", "Zn", "O", "Zn", "O", "Zn", "O", "Zn", "O", "Zn", "O", "Zn", "O", "Zn", "O", "Zn", "O", "Zn", "Zn", "Zn", "Zn", "O", "O", "O", "O", "Zn", "Zn", "Zn", "Zn", "O", "O", "O", "O", "O", "O", "Zn", "O", "O", "Zn", "Zn", "Zn", "Zn", "Zn", "Zn", "Zn", "O", "O", "O", "O", "Bi", "Bi", "Bi", "Bi", "Bi", "Bi", "Bi", "Bi", "Bi", "Bi", "Bi", "Bi", "Bi", "Bi", "Bi", "Bi", "Bi", "Bi", "Bi", "Bi", "Bi", "Bi", "Bi", "Bi"], "cartesian_positions_angstrom": [[-9.226, 2.806, -12.824], [-0.676, 2.795, -12.809], [-4.938, 2.735, -12.71], [-2.765, 0.662, -12.863], [-7.127, 0.683, -12.874], [-11.424, 0.788, -12.91], [-11.338, 3.258, -10.189], [-8.121, 3.264, -10.218], [-1.604, 3.267, -10.224], [-4.866, 3.252, -10.243], [-11.341, 5.15, -10.203], [-8.087, 5.167, -10.191], [-1.642, 5.172, -10.177], [-4.861, 5.136, -9.987], [-9.707, 0.633, -9.356], [-9.737, 2.621, -9.356], [-12.978, 0.636, -9.352], [-12.938, 2.624, -9.357], [-6.523, 2.625, -9.372], [-3.207, 2.627, -9.377], [-6.48, 0.649, -9.29], [-3.244, 0.653, -9.283], [-9.722, 5.214, -7.476], [-9.714, 3.244, -7.444], [-12.962, 3.245, -7.446], [-12.953, 5.215, -7.472], [-6.475, 3.243, -7.466], [-3.244, 3.244, -7.47], [-6.495, 5.212, -7.408], [-3.227, 5.212, -7.402], [-11.338, 0.633, -6.546], [-8.113, 0.636, -6.527], [-1.607, 0.636, -6.525], [-4.862, 0.631, -6.522], [-11.338, 2.617, -6.542], [-8.099, 2.616, -6.54], [-1.621, 2.617, -6.542], [-4.859, 2.611, -6.546], [-4.858, -0.002, -4.655], [-4.858, 3.247, -4.669], [-1.615, 0.001, -4.66], [-1.623, 3.25, -4.664], [-11.335, 0.005, -4.678], [-11.336, 3.251, -4.662], [-8.101, 0.001, -4.662], [-8.094, 3.25, -4.663], [-6.478, 2.62, -3.74], [-6.478, 0.64, -3.74], [-3.239, 2.62, -3.74], [-3.239, 0.64, -3.74], [0.0, 2.62, -3.74], [0.0, 0.64, -3.74], [-9.716, 2.62, -3.74], [-9.716, 0.64, -3.74], [-3.239, 0.008, -1.87], [-3.239, 3.253, -1.87], [0.0, 0.008, -1.87], [0.0, 3.253, -1.87], [-9.716, 0.008, -1.87], [-9.716, 3.253, -1.87], [-6.478, 0.008, -1.87], [-6.478, 3.253, -1.87], [-4.858, 2.62, -0.935], [-4.858, 0.64, -0.935], [-1.619, 2.62, -0.935], [-1.619, 0.64, -0.935], [-11.336, 2.62, -0.935], [-11.336, 0.64, -0.935], [-8.097, 2.62, -0.935], [-8.097, 0.64, -0.935], [-1.619, 0.008, 0.935], [-1.619, 3.253, 0.935], [-11.336, 0.008, 0.935], [-11.336, 3.253, 0.935], [-8.097, 0.008, 0.935], [-8.097, 3.253, 0.935], [-4.858, 0.008, 0.935], [-4.858, 3.253, 0.935], [-3.239, 2.62, 1.87], [-3.239, 0.64, 1.87], [0.0, 2.62, 1.87], [0.0, 0.64, 1.87], [-9.716, 2.62, 1.87], [-9.716, 0.64, 1.87], [-6.478, 2.62, 1.87], [-6.478, 0.64, 1.87], [0.0, 0.008, 3.74], [0.0, 3.253, 3.74], [-9.716, 0.008, 3.74], [-9.716, 3.253, 3.74], [-6.478, 0.008, 3.74], [-6.478, 3.253, 3.74], [-3.239, 0.008, 3.74], [-3.239, 3.253, 3.74], [-1.622, 2.61, 4.654], [-1.617, 0.634, 4.666], [-11.334, 2.61, 4.654], [-11.338, 0.633, 4.667], [-8.094, 2.612, 4.662], [-8.099, 0.636, 4.661], [-4.86, 2.613, 4.665], [-4.857, 0.636, 4.661], [-8.096, 5.222, 6.536], [-4.857, 5.222, 6.537], [-1.614, 5.218, 6.539], [-11.34, 5.217, 6.539], [-11.332, 3.235, 6.524], [-1.624, 3.236, 6.524], [-4.861, 3.239, 6.536], [-8.089, 3.239, 6.531], [-12.957, 2.582, 7.4], [-9.705, 2.584, 7.42], [-3.244, 2.584, 7.432], [-6.476, 2.586, 7.455], [-6.477, 0.619, 7.437], [-3.231, 0.617, 7.444], [-9.722, 0.616, 7.446], [0.001, 0.613, 7.474], [-12.954, 3.226, 9.298], [-9.72, 3.221, 9.315], [-6.474, 5.206, 9.352], [-3.226, 3.219, 9.327], [-6.479, 3.218, 9.346], [-3.262, 5.2, 9.349], [-9.686, 5.199, 9.35], [-0.004, 5.2, 9.382], [-11.336, 2.469, 10.016], [-1.61, 2.475, 10.056], [-8.098, 2.496, 10.145], [-4.856, 2.496, 10.139], [-4.861, 0.601, 10.175], [-8.089, 0.599, 10.18], [-1.633, 0.588, 10.218], [-11.32, 0.587, 10.218], [-4.403, 2.501, 13.006], [-8.718, 2.513, 12.993], [-0.089, 2.554, 12.956], [-10.895, 5.671, 12.827], [-2.226, 5.663, 12.849], [-6.564, 5.649, 12.924], [-4.396, 3.143, 16.104], [-8.725, 3.144, 16.1], [-0.079, 3.128, 16.069], [-2.229, 5.26, 15.991], [-6.562, 5.265, 16.011], [-10.89, 5.263, 15.988], [-6.553, 5.811, 19.336], [-10.865, 5.807, 19.304], [-2.237, 5.808, 19.308], [-4.395, 2.662, 19.351], [-8.709, 2.664, 19.355], [-0.074, 2.665, 19.379], [-8.716, 3.25, 22.624], [-0.07, 3.242, 22.613], [-4.388, 3.249, 22.625], [-6.552, 5.373, 22.551], [-10.872, 5.372, 22.522], [-2.229, 5.369, 22.524]]}}, {"contact_face": "(01-12)", "contact_strains_percent": [6.4, -4.4], "area_angstrom2": 67.7, "formula": "Bi30O64Zn64", "electron_barrier_eV": 0.2, "hole_barrier_eV": 2.29, "interface_energy_J_per_m2": 0.94, "rough_electron_barriers_at_the_semiconductors_upper_and_lower_faces_from_the_field_in_its_middle_eV": [0.26, 0.15], "k_mesh": [4, 4, 1], "largest_force_eV_per_angstrom": 0.093, "relaxation_settled": true, "thickest_mixed_layer_angstrom": 0.0, "contact_atoms": 30, "contact_atoms_over_3.6_angstrom_from_the_semiconductors": 18, "structure_from_the_learned_potential": {"lattice_angstrom": [[-6.478, 0.0, 0.0], [-3.239, -10.451, 0.0], [-0.327, 1.147, 38.484]], "species": ["Bi", "Bi", "Bi", "Bi", "Bi", "Bi", "O", "O", "O", "O", "Zn", "Zn", "Zn", "Zn", "Zn", "Zn", "Zn", "O", "Zn", "O", "O", "O", "O", "O", "O", "O", "Zn", "Zn", "Zn", "Zn", "O", "O", "O", "O", "Zn", "Zn", "Zn", "Zn", "Zn", "O", "Zn", "O", "Zn", "O", "Zn", "O", "Zn", "O", "Zn", "O", "Zn", "O", "Zn", "O", "Zn", "O", "Zn", "O", "Zn", "O", "Zn", "O", "Zn", "O", "Zn", "O", "Zn", "O", "Zn", "O", "Zn", "O", "Zn", "O", "Zn", "O", "Zn", "O", "Zn", "O", "Zn", "O", "Zn", "O", "Zn", "O", "Zn", "O", "Zn", "O", "Zn", "O", "Zn", "O", "Zn", "O", "Zn", "O", "Zn", "O", "Zn", "O", "Zn", "Zn", "Zn", "Zn", "O", "O", "O", "O", "Zn", "Zn", "Zn", "Zn", "O", "O", "O", "O", "O", "O", "O", "Zn", "O", "Zn", "Zn", "Zn", "Zn", "Zn", "Zn", "O", "Zn", "O", "O", "O", "Bi", "Bi", "Bi", "Bi", "Bi", "Bi", "Bi", "Bi", "Bi", "Bi", "Bi", "Bi", "Bi", "Bi", "Bi", "Bi", "Bi", "Bi", "Bi", "Bi", "Bi", "Bi", "Bi", "Bi"], "cartesian_positions_angstrom": [[-4.772, -1.484, -12.773], [-7.957, -4.729, -12.938], [-4.935, -8.062, -12.466], [-4.915, -5.001, -12.946], [-1.484, -1.705, -12.926], [-8.081, -8.664, -12.465], [-8.105, -7.261, -10.205], [-4.874, -7.29, -10.24], [-4.848, -1.954, -10.338], [-1.612, -2.009, -10.264], [-8.102, -5.341, -10.178], [-4.864, -5.3, -10.224], [-4.868, -0.012, -10.165], [-1.629, -0.137, -9.999], [-3.235, -7.853, -9.304], [-6.505, -7.854, -9.29], [-3.244, -2.65, -9.41], [-6.476, -4.63, -9.34], [-6.457, -2.649, -9.41], [-6.484, -9.836, -9.302], [-3.248, -9.835, -9.306], [-3.249, -4.632, -9.351], [-6.475, -7.216, -7.441], [-3.248, -7.217, -7.45], [-3.244, -2.014, -7.52], [-6.467, -2.013, -7.521], [-6.478, -5.238, -7.431], [-3.243, -5.239, -7.437], [-6.472, -0.044, -7.4], [-3.25, -0.046, -7.398], [-4.858, -4.602, -6.537], [-4.86, -9.839, -6.534], [-8.1, -9.826, -6.526], [-1.623, -4.6, -6.543], [-4.86, -7.853, -6.511], [-8.103, -7.84, -6.516], [-1.617, -2.62, -6.562], [-4.856, -2.625, -6.548], [-1.62, -5.217, -4.655], [-8.097, -7.197, -4.668], [-4.858, -5.222, -4.652], [-4.858, -7.201, -4.666], [-8.097, -10.456, -4.64], [-4.858, -1.981, -4.69], [-4.858, -10.458, -4.643], [-1.619, -1.985, -4.697], [-3.239, -7.831, -3.74], [-3.239, -9.811, -3.74], [-6.478, -7.831, -3.74], [-6.478, -9.811, -3.74], [-6.478, -2.605, -3.74], [-6.478, -4.585, -3.74], [-3.239, -2.605, -3.74], [-3.239, -4.585, -3.74], [-6.478, -5.218, -1.87], [-6.478, -7.198, -1.87], [-3.239, -5.218, -1.87], [-3.239, -7.198, -1.87], [-6.478, -10.444, -1.87], [-3.239, -1.973, -1.87], [-3.239, -10.444, -1.87], [-6.478, -1.973, -1.87], [-8.097, -7.831, -0.935], [-8.097, -9.811, -0.935], [-4.858, -7.831, -0.935], [-4.858, -9.811, -0.935], [-4.858, -2.605, -0.935], [-4.858, -4.585, -0.935], [-1.619, -2.605, -0.935], [-1.619, -4.585, -0.935], [-4.858, -5.218, 0.935], [-4.858, -7.198, 0.935], [-1.619, -5.218, 0.935], [-8.097, -7.198, 0.935], [-4.858, -10.444, 0.935], [-1.619, -1.973, 0.935], [-8.097, -10.444, 0.935], [-4.858, -1.973, 0.935], [-6.478, -7.831, 1.87], [-6.478, -9.811, 1.87], [-3.239, -7.831, 1.87], [-3.239, -9.811, 1.87], [-3.239, -2.605, 1.87], [-3.239, -4.585, 1.87], [-6.478, -2.605, 1.87], [-6.478, -4.585, 1.87], [-3.239, -5.218, 3.74], [-3.239, -7.198, 3.74], [-6.478, -5.218, 3.74], [-6.478, -7.198, 3.74], [-3.239, -10.444, 3.74], [-6.478, -1.973, 3.74], [-6.478, -10.444, 3.74], [-3.239, -1.973, 3.74], [-4.858, -7.826, 4.661], [-4.859, -9.806, 4.663], [-8.097, -7.832, 4.657], [-8.097, -9.813, 4.67], [-1.62, -2.617, 4.637], [-1.62, -4.593, 4.686], [-4.858, -2.615, 4.647], [-4.858, -4.594, 4.693], [-4.854, -5.23, 6.556], [-1.622, 0.002, 6.511], [-8.098, -5.234, 6.544], [-4.856, -0.002, 6.522], [-4.861, -7.209, 6.549], [-1.619, -1.982, 6.515], [-4.854, -1.99, 6.533], [-8.097, -7.211, 6.544], [-3.224, -2.648, 7.399], [-6.487, -2.648, 7.392], [-3.237, -7.839, 7.449], [-6.482, -7.843, 7.453], [-3.231, -4.62, 7.516], [-6.482, -4.62, 7.506], [-3.244, -9.818, 7.443], [-6.473, -9.822, 7.453], [-6.483, -1.981, 9.284], [-3.227, -1.982, 9.296], [-3.248, -7.233, 9.36], [-3.22, -5.252, 9.402], [-6.486, -7.238, 9.369], [-6.472, 0.003, 9.295], [-6.487, -5.256, 9.384], [-3.247, 0.004, 9.311], [-1.615, -2.578, 10.209], [-4.857, -2.712, 9.97], [-8.105, -7.896, 10.279], [-1.607, -4.545, 10.306], [-4.862, -7.939, 10.204], [-8.102, -9.857, 10.199], [-4.859, -4.594, 10.245], [-4.856, -9.889, 10.271], [-8.17, -10.674, 12.584], [-4.901, -7.32, 12.983], [-7.987, -4.114, 12.698], [-1.566, -0.694, 12.363], [-4.92, -4.295, 12.814], [-8.289, -7.584, 12.994], [-5.033, -7.844, 16.07], [-1.817, -4.373, 16.058], [-4.81, -0.786, 15.748], [-4.955, -10.868, 15.837], [-8.352, -7.418, 16.282], [-4.869, -3.824, 15.928], [-1.602, -0.75, 18.973], [-8.33, -7.765, 19.426], [-5.121, -4.331, 19.22], [-8.159, -3.786, 19.137], [-8.236, -10.778, 19.178], [-5.236, -7.351, 19.499], [-8.436, -4.312, 22.513], [-8.14, -11.174, 22.319], [-5.148, -7.736, 22.638], [-8.537, -7.367, 22.82], [-5.006, -3.766, 22.334], [-5.046, -10.753, 22.454]]}, "structure_relaxed_in_r2scan": {"lattice_angstrom": [[-6.478, 0.0, 0.0], [-3.239, -10.451, 0.0], [-0.117, 0.892, 38.774]], "species": ["Bi", "Bi", "Bi", "Bi", "Bi", "Bi", "O", "O", "O", "O", "Zn", "Zn", "Zn", "Zn", "Zn", "Zn", "Zn", "O", "Zn", "O", "O", "O", "O", "O", "O", "O", "Zn", "Zn", "Zn", "Zn", "O", "O", "O", "O", "Zn", "Zn", "Zn", "Zn", "Zn", "O", "Zn", "O", "Zn", "O", "Zn", "O", "Zn", "O", "Zn", "O", "Zn", "O", "Zn", "O", "Zn", "O", "Zn", "O", "Zn", "O", "Zn", "O", "Zn", "O", "Zn", "O", "Zn", "O", "Zn", "O", "Zn", "O", "Zn", "O", "Zn", "O", "Zn", "O", "Zn", "O", "Zn", "O", "Zn", "O", "Zn", "O", "Zn", "O", "Zn", "O", "Zn", "O", "Zn", "O", "Zn", "O", "Zn", "O", "Zn", "O", "Zn", "O", "Zn", "Zn", "Zn", "Zn", "O", "O", "O", "O", "Zn", "Zn", "Zn", "Zn", "O", "O", "O", "O", "O", "O", "O", "Zn", "O", "Zn", "Zn", "Zn", "Zn", "Zn", "Zn", "O", "Zn", "O", "O", "O", "Bi", "Bi", "Bi", "Bi", "Bi", "Bi", "Bi", "Bi", "Bi", "Bi", "Bi", "Bi", "Bi", "Bi", "Bi", "Bi", "Bi", "Bi", "Bi", "Bi", "Bi", "Bi", "Bi", "Bi"], "cartesian_positions_angstrom": [[-4.85, -1.307, -13.052], [-8.083, -4.606, -12.984], [-4.848, -7.996, -12.456], [-4.82, -4.951, -12.948], [-1.608, -1.532, -13.046], [-8.084, -8.549, -12.585], [-8.095, -7.189, -10.177], [-4.855, -7.262, -10.242], [-4.856, -1.918, -10.296], [-1.62, -1.975, -10.211], [-8.098, -5.272, -10.223], [-4.856, -5.252, -10.236], [-4.856, -0.013, -10.205], [-1.617, -0.117, -9.983], [-3.215, -7.807, -9.304], [-6.496, -7.807, -9.306], [-3.267, -2.618, -9.426], [-6.471, -4.603, -9.338], [-6.448, -2.619, -9.428], [-6.485, -9.794, -9.323], [-3.227, -9.794, -9.323], [-3.244, -4.602, -9.333], [-6.469, -7.194, -7.433], [-3.245, -7.194, -7.431], [-3.247, -1.986, -7.497], [-6.468, -1.987, -7.498], [-6.477, -5.213, -7.454], [-3.238, -5.213, -7.45], [-6.463, -0.024, -7.431], [-3.251, -0.024, -7.431], [-4.858, -4.587, -6.53], [-4.857, -9.825, -6.543], [-8.096, -9.807, -6.53], [-1.618, -4.584, -6.534], [-4.857, -7.84, -6.518], [-8.095, -7.822, -6.524], [-1.619, -2.603, -6.572], [-4.858, -2.609, -6.554], [-1.619, -5.214, -4.666], [-8.097, -7.195, -4.658], [-4.858, -5.219, -4.665], [-4.858, -7.199, -4.657], [-8.097, -10.451, -4.657], [-4.858, -1.975, -4.677], [-4.858, -10.454, -4.663], [-1.619, -1.979, -4.686], [-3.239, -7.831, -3.74], [-3.239, -9.811, -3.74], [-6.478, -7.831, -3.74], [-6.478, -9.811, -3.74], [-6.478, -2.605, -3.74], [-6.478, -4.585, -3.74], [-3.239, -2.605, -3.74], [-3.239, -4.585, -3.74], [-6.478, -5.218, -1.87], [-6.478, -7.198, -1.87], [-3.239, -5.218, -1.87], [-3.239, -7.198, -1.87], [-6.478, -10.444, -1.87], [-3.239, -1.973, -1.87], [-3.239, -10.444, -1.87], [-6.478, -1.973, -1.87], [-8.097, -7.831, -0.935], [-8.097, -9.811, -0.935], [-4.858, -7.831, -0.935], [-4.858, -9.811, -0.935], [-4.858, -2.605, -0.935], [-4.858, -4.585, -0.935], [-1.619, -2.605, -0.935], [-1.619, -4.585, -0.935], [-4.858, -5.218, 0.935], [-4.858, -7.198, 0.935], [-1.619, -5.218, 0.935], [-8.097, -7.198, 0.935], [-4.858, -10.444, 0.935], [-1.619, -1.973, 0.935], [-8.097, -10.444, 0.935], [-4.858, -1.973, 0.935], [-6.478, -7.831, 1.87], [-6.478, -9.811, 1.87], [-3.239, -7.831, 1.87], [-3.239, -9.811, 1.87], [-3.239, -2.605, 1.87], [-3.239, -4.585, 1.87], [-6.478, -2.605, 1.87], [-6.478, -4.585, 1.87], [-3.239, -5.218, 3.74], [-3.239, -7.198, 3.74], [-6.478, -5.218, 3.74], [-6.478, -7.198, 3.74], [-3.239, -10.444, 3.74], [-6.478, -1.973, 3.74], [-6.478, -10.444, 3.74], [-3.239, -1.973, 3.74], [-4.858, -7.822, 4.68], [-4.858, -9.8, 4.653], [-8.097, -7.828, 4.677], [-8.097, -9.805, 4.657], [-1.62, -2.612, 4.648], [-1.62, -4.589, 4.68], [-4.859, -2.614, 4.653], [-4.859, -4.593, 4.685], [-4.867, -5.208, 6.572], [-1.627, 0.034, 6.527], [-8.105, -5.21, 6.56], [-4.866, 0.02, 6.531], [-4.866, -7.186, 6.553], [-1.627, -1.953, 6.502], [-4.868, -1.966, 6.511], [-8.106, -7.186, 6.547], [-3.237, -2.617, 7.394], [-6.497, -2.616, 7.397], [-3.244, -7.808, 7.482], [-6.49, -7.808, 7.48], [-3.243, -4.588, 7.506], [-6.491, -4.586, 7.507], [-3.246, -9.78, 7.434], [-6.486, -9.779, 7.432], [-6.495, -1.936, 9.256], [-3.251, -1.934, 9.25], [-3.245, -7.164, 9.376], [-3.233, -5.184, 9.43], [-6.503, -7.162, 9.372], [-6.511, 0.055, 9.324], [-6.518, -5.183, 9.431], [-3.235, 0.055, 9.322], [-1.635, -2.526, 10.186], [-4.87, -2.638, 9.982], [-8.111, -7.88, 10.268], [-1.637, -4.472, 10.313], [-4.876, -7.891, 10.188], [-8.112, -9.835, 10.204], [-4.876, -4.517, 10.272], [-4.873, -9.782, 10.194], [-8.137, -10.901, 12.505], [-4.923, -7.505, 13.089], [-8.137, -4.131, 12.833], [-1.66, -0.986, 12.532], [-4.891, -4.444, 12.889], [-8.124, -7.83, 13.04], [-4.901, -7.915, 16.202], [-1.708, -4.432, 16.158], [-4.939, -0.926, 15.792], [-4.932, -11.015, 15.944], [-8.143, -7.539, 16.316], [-4.955, -4.017, 16.039], [-1.698, -0.803, 19.106], [-8.182, -7.823, 19.542], [-4.916, -4.342, 19.402], [-8.171, -3.907, 19.279], [-8.182, -10.889, 19.13], [-4.95, -7.435, 19.709], [-8.221, -4.313, 22.675], [-8.224, -11.2, 22.462], [-4.964, -7.774, 22.859], [-8.2, -7.44, 22.934], [-4.993, -3.869, 22.544], [-4.975, -10.859, 22.622]]}}], "notes_on_the_results": {"notes": ["at electron barriers under 0.37 eV the Fermi level is inside r²SCAN's own conduction band, whose electrons may hold the barrier up"]}, "run_times": ["structure search with the learned potential PET-MAD, 2 runs (158 atoms): 463 to 515 s each on 16 vCPUs (AMD EPYC).", "r²SCAN relaxation in our DFT code, 2 runs (158 atoms): 372 to 652 s each on 16 vCPUs (Intel Xeon).", "r²SCAN single point in our DFT code (158 atoms): 815 s on 16 vCPUs (Intel Xeon).", "r²SCAN single point in our DFT code (158 atoms): 207 s on 16 vCPUs (AMD EPYC)."]}